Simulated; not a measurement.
{"step": "CH3CH(CH3)NCHCHO* + O* → CH3CH(CH3)NCHCO* + OH*", "face": "Ni(111)", "about": "Part of a network of reactions for the thermal atomic layer deposition of Ni on itself. The slab was cut from the crystal at rev-vdW-DF2's lattice (a = 3.497 Å), and is 6.1 Å thick, with its lowest 50% of atoms held. It's a magnet in rev-vdW-DF2, with up to 0.7 μB on an atom, and the learned potentials that proposed its structures take no spin. In rev-vdW-DF2's tests of this slab with Cl, CO and an adatom, a finer k-mesh than the energies' moved an energy of adsorption by up to 0.01 eV (0.8%), a wider cell (where the site was the same) by 0.007 eV (0.4%), and more held layers by 0.01 eV (0.6%), where the percentages are of those energies' mean size. r²SCAN+rVV10 makes the clean slab a stronger magnet than rev-vdW-DF2 does (0.81 μB an atom against 0.65), and can stand apart on it: counted from CH₄ and H₂, it puts a C atom 0.48 eV higher, against at most 0.13 on the pure metals without spin.", "method": "Plane-wave PAW DFT in our DFT code. rev-vdW-DF2 made the structures and vibrations, from starts that learned potentials proposed, and r²SCAN+rVV10, optB88-vdW and RPBE are single points on those structures. optB88-vdW is close kin to rev-vdW-DF2, so their agreement shows little, and RPBE has no dispersion, so it binds large fragments too weakly. A star marks what is adsorbed. Each fragment is alone in its cell on a clean face, where a film that grows is crowded and rough. Energies are electronic, with no zero-point energy unless they say so. The slab is Ni64, with its lowest 32 atoms held, in a cell of 0.85 nm² by 22.5 Å, with a dipole correction. Its k-mesh is 2×2 shifted for structures and 3×3 shifted for energies, which are extrapolated from a Gaussian smearing of 0.2 eV. Each energy had a search for lower electronic states. rev-vdW-DF2's also tested for a magnet, and the other methods have spin only where it found one. Wavenumbers are with the slab held still, so by the reduced mass the stretch of a bond to one of its atoms is too low, by up to about half where that atom is much the lighter. Reactants and products are each at their lowest found, and apart, from runs that aren't among those timed here. Atoms count as bonded within 1.22 times the sum of their covalent radii plus 0.1 Å, and hollows of different stacking aren't told apart.", "search": "The learned potential PET-MAD began 18 scans and 40 guesses with the bonds half made, and refined the lowest, which it also tried at 24 other places. Another learned potential climbed from 32 copies of the lowest tops. DFT tried 3 of the lowest paths, and a lower one may exist. Moves between sites and conformers are taken to be faster than the step. One calculator jumped between all these structures, which is the likely cause of any warning on its trajectory's energy.", "known_errors": ["Against 15 barriers of small molecules on Ru, Rh, Ir and NiAl, derived from measurements (three are those of functionals that match molecular beams, one of them RPBE), the mean absolute error was 0.41 eV (46% of the mean size) in rev-vdW-DF2, 0.50 (55%) in r²SCAN+rVV10, 0.35 (39%) in optB88-vdW and 0.16 (18%) in RPBE. On average rev-vdW-DF2 put the 7 from the gas 0.56 eV (77%) too low, the 5 splittings on the surface 0.29 eV (31%) too low and the 3 recombinations 0.28 eV (22%) too high. In rev-vdW-DF2, 29 differences between them of over 0.2 eV (0.87 on average) were 58% off, and 86% had the right sign. So rev-vdW-DF2 missed our pass mark (0.2 eV and 25%, with differences under 50% off and 85% right in sign). RPBE met it. Trends between faces are barely tested. No measured case had a halogen, a precursor or a large ligand, or was on Mo or a silicide.", "A random 162 steps were searched again on PET-MAD alone, about three times as hard and from another seed. In rev-vdW-DF2 its top was over 0.1 eV lower (about 14% of a typical barrier) in 24, and that much higher in 11. Only 10 of the lower ones were converged saddles that lead to the products, and those were at most 0.5 eV lower.", "As a test of the program alone, VASP made r²SCAN+rVV10 single points on the same structures for 1099 steps of smaller fragments without spin. Its barriers differed from our DFT code's by a mean 0.004 eV (0.6% of their mean size), and by at most 0.03."], "outcome": "The top is a saddle that was converged on DFT's forces, with a negative curvature along its mode. DFT relaxations from its two sides gave the structures before and after it. Those could stop at 0.05 eV/Å, so either may be a shelf and no true minimum.", "top_above_the_reactants_eV": {"rev-vdW-DF2": 1.16, "r²SCAN+rVV10": 1.14, "optB88-vdW": 1.25, "RPBE": 1.22, "range": "0.11 eV, 9% of their mean size (0.11 eV without RPBE)"}, "reaction_energy_eV": {"rev-vdW-DF2": -0.02, "r²SCAN+rVV10": -0.06, "optB88-vdW": -0.05, "RPBE": -0.1, "range": "0.08 eV, of values near zero (0.04 eV without RPBE)", "signs": "too near zero to tell"}, "rates": {"about": "By transition-state theory, at kT/h over the highest in free energy of the top and the two sides, with no tunnelling, diffusion or count of equivalent paths. Where two fragments meet, a constant is per site, and is to be multiplied by both coverages. The adsorbate's atoms vibrate harmonically on a rigid slab, with imaginary modes and those under 50 cm⁻¹ raised to that, which understates the entropy of what is loosely bound.", "°C": [200, 300, 400], "forward": {"rev-vdW-DF2_zero_point_change_to_the_top_eV": -0.17, "rev-vdW-DF2_prefactor_over_the_top_at_300_°C_per_s": "6.2e+12", "log10_rate_constant_per_s": {"rev-vdW-DF2": [2.1, 4.0, 5.4], "r²SCAN+rVV10": [2.4, 4.3, 5.6], "optB88-vdW": [1.2, 3.3, 4.8], "RPBE": [1.5, 3.5, 5.0], "range": [1.2, 1.0, 0.8], "range_without_RPBE": [1.2, 1.0, 0.8]}}, "backward": {"rev-vdW-DF2_zero_point_change_to_the_top_eV": -0.14, "rev-vdW-DF2_prefactor_over_the_top_at_300_°C_per_s": "2.8e+12", "log10_rate_constant_per_s": {"rev-vdW-DF2": [1.3, 3.3, 4.6], "r²SCAN+rVV10": [1.2, 3.1, 4.5], "optB88-vdW": [0.1, 2.2, 3.8], "RPBE": [-0.2, 2.1, 3.6], "range": [1.5, 1.2, 1.0], "range_without_RPBE": [1.2, 1.1, 0.8]}}}, "in_rev-vdW-DF2": {"apart": {"CH3CH(CH3)NCHCHO*": "N to 2 Ni; C to 1 Ni (×2); O to 1 Ni", "O*": "O to 3 Ni", "CH3CH(CH3)NCHCO*": "N to 1 Ni; C to 3 Ni; O to 1 Ni", "OH*": "O to 3 Ni"}, "along_the_path": {"before": {"eV_against_the_top_on_the_structures_mesh": -0.85, "parting_C14–H15_Å": 1.11, "forming_H15–O17_Å": 2.3, "bonded": "N to 2 Ni; C to 1 Ni (×2); O to 1 Ni; O to 3 Ni"}, "top": {"eV_against_the_top_on_the_structures_mesh": 0.0, "parting_C14–H15_Å": 1.46, "forming_H15–O17_Å": 1.31, "bonded": "N to 2 Ni; C to 1 Ni; C to 2 Ni; H to 1 Ni; O to 1 Ni; O to 3 Ni"}, "after": {"eV_against_the_top_on_the_structures_mesh": -0.85, "parting_C14–H15_Å": 2.8, "forming_H15–O17_Å": 0.98, "bonded": "N to 2 Ni; C to 1 Ni; C to 3 Ni; O to 1 Ni; O to 2 Ni"}}, "at_the_top": {"bonds_to_the_slab_Å": {"N11–Ni(s)": [1.93, 1.99], "C12–Ni(s)": [2.04], "C14–Ni(s)": [2.02, 2.09], "H15–Ni(s)": [1.73], "O16–Ni(s)": [1.94], "O17–Ni(s)": [1.88, 1.9, 2.04]}, "own_bonds_Å": {"C1–C5": 1.53, "C5–C7": 1.53, "C5–N11": 1.5, "N11–C12": 1.41, "C12–C14": 1.46, "C14–O16": 1.31}, "bader_charge_e": -1.48, "bader_charges_e": {"C1": 0.02, "C5": 0.32, "C7": 0.02, "N11": -0.99, "C12": 0.27, "C14": 0.39, "O16": -1.02, "O17": -0.93}, "work_function_eV": {"clean": 5.33, "with_it": 4.6}, "d_band_centre_of_the_bonded_atoms_when_clean_eV": -1.46, "moment_of_the_cell_μB": {"clean": 41.45, "with_it": 40.65}, "largest_move_of_a_slab_atom_Å": 0.16, "wavenumbers_cm-1": "1602i 70 83 95 162 188 197 222 235 257 289 328 336 352 391 399 433 456 506 533 616 799 812 899 907 923 1012 1045 1070 1102 1129 1152 1210 1277 1288 1324 1344 1357 1363 1425 1429 1442 1449 2825 2933 2938 2995 3003 3004 3012 3017", "structure_Å": "C1 0.00 0.00 3.63; H2 -0.92 -0.13 3.03; H3 -0.04 0.98 4.13; H4 0.03 -0.78 4.40; C5 1.24 -0.10 2.74; H6 1.24 -1.10 2.25; C7 2.54 0.05 3.51; H8 3.41 -0.02 2.84; H9 2.60 1.00 4.06; H10 2.62 -0.76 4.26; N11 1.12 0.87 1.61; C12 1.16 2.24 1.92; H13 1.86 2.58 2.69; C14 0.03 3.12 1.61; H15 -1.28 2.49 1.68; O16 0.04 4.38 1.97; O17 -2.46 2.04 1.32; Ni(s) 0.05 0.59 0.02; Ni(s) 2.46 0.71 0.15; Ni(s) 1.33 2.89 -0.01; Ni(s) -1.14 2.84 -0.01; Ni(s) 0.03 5.03 0.15; Ni(s) -3.69 2.84 0.11; Ni(s) -2.45 0.62 0.09"}}, "run_times": ["a search for a fragment's poses with the learned potential PET-MAD (80 atoms): 823 s on 16 vCPUs (AMD EPYC).", "a search for a step's saddles with the learned potential PET-MAD (81 atoms): 2,301 s on 16 vCPUs (Intel Xeon).", "rev-vdW-DF2 search for a saddle and its ends in our DFT code, with the learned potential PET-MAD choosing the steps (81 atoms): 4,790 s on 16 vCPUs (Intel Xeon).", "rev-vdW-DF2 relaxation of a slab in our DFT code (64 atoms): 78 s on 16 vCPUs (AMD EPYC).", "rev-vdW-DF2 single point on a slab in our DFT code, with a search for lower electronic states, 3 runs (64 to 81 atoms): 145 to 234 s each on 16 vCPUs (AMD EPYC, Intel Xeon).", "r²SCAN+rVV10 single point on a slab in our DFT code, with a search for lower electronic states, 2 runs (64 to 81 atoms): 550 to 1,383 s each on 16 vCPUs (Intel Xeon).", "optB88-vdW single point on a slab in our DFT code, with a search for lower electronic states, 2 runs (64 to 81 atoms): 158 to 235 s each on 16 vCPUs (AMD EPYC, Intel Xeon).", "RPBE single point on a slab in our DFT code, with a search for lower electronic states, 2 runs (64 to 81 atoms): 316 to 440 s each on 16 vCPUs (Intel Xeon).", "searches for saddles and their ends with a learned potential, and not DFT (81 atoms): 16 s on one shared H100.", "rev-vdW-DF2 force constants of an adsorbate by finite differences in our DFT code, 3 runs (81 atoms): 744 to 2,487 s each on 16 vCPUs (AMD EPYC, Intel Xeon)."]}